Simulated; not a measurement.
{"molecule": "TaBr5", "what": "How tantalum pentabromide ionises, takes up an electron and breaks into ions, in the gas", "formula": "Br5Ta", "about": "Each species is calculated as one molecule in vacuum, in its lowest form found. Molecules are chosen to fill series, and some have never been made.", "series": ["The ions of MBr5, in the gas", "The ions of TaX5, in the gas", "The ions of TaCl₅₋ₙBrₙ, in the gas", "The ions of TaBrₙ, in the gas", "Ions by the loss of Br from MBr5, in the gas", "Ions by the loss of X from TaX5, in the gas", "Ions by the loss of Br from TaCl₅₋ₙBrₙ, in the gas", "Ions by the loss of Br from TaBrₙ, in the gas"], "method": {"program": "PySCF 2.15.1, with density fitting. Our own code converges most of its orbitals, by direct minimisation, moves the atoms, and does some of its sums in a faster order.", "structures": "Relaxed in ωB97X-D3(BJ) and def2-TZVP (def2-SVP on C and H past 12 atoms), with core potentials beyond Kr, and with diffuse s and p functions for an anion. Differences of its forces gave the harmonic vibrations. Hirshfeld's charges and spins rest on spherical, spin-restricted Hartree–Fock atoms in their ground configurations, with fractional fillings.", "search": "A neutral's shapes, conformers and spins were searched with the learned potential OrbMol-v2, and then with DFT. Each ion was relaxed in its likely spins, first in def2-SVP, from the neutral's structure, from forms that the potential proposed and, with up to 8 atoms, from stretched and bent ones. It's the lowest form that any start reached, even if its bonds changed. Other isomers weren't searched for, and may lie lower.", "energies": "Differences of single points on those structures, with all electrons and scalar relativity (X2C), in x2c-TZVPPall with diffuse s, p and d functions (on H, x2c-TZVPall with a diffuse s). Each electronic state is the lowest found in ωB97X-D3(BJ), and the other methods start from it. Open shells are unrestricted, and so is a singlet where that was found to lower it. The main method is ωB97M-V, whose VV10 term is added after convergence, and B2GP-PLYP is a double hybrid. Each species has the spin that is lowest in ωB97M-V, unless all three other functionals put another lower. PBE0, and r²SCAN more so, tend to spread a hole or an extra electron too widely, which makes such ions too stable. An anion counts only if it holds its electron, in ωB97M-V and at its own structure, since the energy of one that doesn't depends on the basis.", "CCSD(T)": "On BHandHLYP's determinant of the same state, in x2c-QZVPPall with diffuse s to f functions (on H, x2c-TZVPPall with diffuse s and p). The empty orbitals are cut to the natural ones with fillings over about 10⁻⁴, and MP2 adds the rest. The valence is correlated, with the outer core of groups 1 to 12 and the filled d shell of groups 13 and 14. It isn't extrapolated to a complete basis.", "shared_terms": "Every method's value includes the same spin–orbit shift, from two-component X2C with Boettger's screening, in a split-valence basis, with 30% exact and 70% non-collinear Slater exchange, whose spin part is scaled where a transition metal's spin would otherwise change. In tests that scaling itself lowered a state by up to 0.14 eV (2% of an ionisation energy), and which states had it isn't recorded. The shift can also miss much of a degenerate level's lowering, which matters most in small radicals of heavy metals. Adiabatic values and thresholds are for 0 K, with the same unscaled zero-point energies. Vertical ones have none. An affinity is positive where the anion lies below the neutral.", "neutrals_whose_search_was_refined_in_PBE0-D3(BJ)_in_dft": ["TaBr5", "TaBr4"]}, "checks_against_measurements": ["On 24 measured vertical ionisation energies of transition metals' compounds (d⁰ and d¹⁰ halides and oxides, metallocenes and two carbonyls), ωB97M-V is off by a mean of 0.22 eV (2.3%), which passes the limit of 5% that was set beforehand, as do its trends. It had no case like this one, so this counts as unchecked.", "On 23 measured adiabatic ionisation energies of transition metals' compounds (small oxides, carbonyls, Cp compounds and three monofluorides), ωB97M-V is off by a mean of 0.22 eV (2.9%), which passes the limit of 5% that was set beforehand, as do its trends. It had no case like this one, so this counts as unchecked.", "On 36 measured adiabatic electron affinities of transition metals' compounds (mostly oxides and carbonyls, with only two halides), ωB97M-V is off by a mean of 0.20 eV (9.8%), which passes the limit of 12% that was set beforehand, as do its trends. It had no case like this one, so this counts as unchecked.", "On 14 measured vertical detachment energies (two thirds of them of metal halides' closed-shell anions), ωB97M-V is off by a mean of 0.13 eV (2.7%), but that is too few to judge. It gave no value for 1 more. Its mean signed error is -2.0%, and its largest is 0.22 eV. Its differences between related molecules are 17% off, and 5 of the 5 that are clearly not zero have the right sign. The other methods' mean errors are PBE0-D3(BJ) 11.1% on 14, r²SCAN-D4 15.0% on 14, B2GP-PLYP-D3(BJ) 5.4% on 14, CCSD(T) 1.2% on 14.", "On 16 measured thresholds of dissociative ionisation (of halomethanes, three hydrides and three carbonyls), ωB97M-V is off by a mean of 0.25 eV (2.1%), which passes the limit of 3% that was set beforehand, as do its trends. It had no case like this one, so this counts as unchecked.", "Vertical affinities and the other thresholds have no check of their own."], "check_of_the_search": "120 of these molecules, of up to 25 atoms, were drawn at random and calculated again from other starts, with twice the search. Of 63 main-group ones, 59 kept their ionisation energies and adiabatic affinity within 0.05 eV (about 0.5% of an ionisation energy), and in 1 a value changed by over 0.2 eV or only one search found the ion. Of 57 with a transition metal, 54 kept their ionisation energies and adiabatic affinity within 0.05 eV (about 0.5% of an ionisation energy), and in none a value changed by over 0.2 eV or only one search found the ion.", "check_in_a_second_code": "Psi4 1.11 repeated ωB97M-V's single points for 56 small molecules drawn at random, from its own first guess and with no search for the electronic state. Of 99 adiabatic ionisation energies and affinities, 88 agree within 0.02 eV (about 0.2% of an ionisation energy, or 1% of an affinity), and 9 differ by over 0.1 eV. In 8 of those Psi4's total energies are the higher, as they would be if it stopped in a higher state. The median difference is 0.3 meV. ", "doubts": ["Some of these results are doubtful; see the notes after them."], "ionisation": {"vertical_ionisation_energy": {"eV": {"ωB97M-V": 10.16, "PBE0-D3(BJ)": 9.73, "r²SCAN-D4": 9.49, "B2GP-PLYP-D3(BJ)": 10.02, "CCSD(T)": 10.04}, "agreement": "They agree on its sign, and span 0.67 eV (7% of ωB97M-V's).", "of_which_eV": {"spin–orbit": -0.13}}, "adiabatic_ionisation_energy": {"the_ion_is": "rearranged", "eV": {"ωB97M-V": 9.3, "PBE0-D3(BJ)": 9.14, "r²SCAN-D4": 9.13, "B2GP-PLYP-D3(BJ)": 9.22, "CCSD(T)": 9.31}, "agreement": "They agree on its sign, and span 0.18 eV (2% of ωB97M-V's).", "of_which_eV": {"zero-point": 0.0, "spin–orbit": -0.02}}, "the_ion's_relaxation_from_the_neutral's_structure_in_ωB97M-V_eV": -0.97, "the_orbital_that_is_emptied_in_ωB97M-V": {"percent_on": {"Br 4p": 99}, "rms_radius_Å": 2.3, "without_that_electron_it_is_a": "doublet"}, "notes": ["TaBr5⁺ has 1 new Br–Br contact at a bonding distance (2.75 Å).", "A spectrum is unlikely to show the adiabatic value, since that form is so unlike the neutral, and a barrier may lie between them."]}, "attachment": {"vertical_electron_affinity": {"eV": {"ωB97M-V": 2.77, "PBE0-D3(BJ)": 2.51, "r²SCAN-D4": 2.34, "B2GP-PLYP-D3(BJ)": 2.39, "CCSD(T)": 2.56}, "agreement": "They agree on its sign, and span 0.43 eV (16% of ωB97M-V's).", "of_which_eV": {"spin–orbit": 0.12}}, "adiabatic_electron_affinity": {"eV": {"ωB97M-V": 3.0, "PBE0-D3(BJ)": 2.71, "r²SCAN-D4": 2.56, "B2GP-PLYP-D3(BJ)": 2.62, "CCSD(T)": 2.83}, "agreement": "They agree on its sign, and span 0.44 eV (15% of ωB97M-V's).", "of_which_eV": {"zero-point": 0.02, "spin–orbit": 0.1}}, "anion's_vertical_detachment_energy": {"eV": {"ωB97M-V": 3.17, "PBE0-D3(BJ)": 2.87, "r²SCAN-D4": 2.68, "B2GP-PLYP-D3(BJ)": 2.74, "CCSD(T)": 2.9}, "agreement": "They agree on its sign, and span 0.49 eV (15% of ωB97M-V's).", "of_which_eV": {"spin–orbit": 0.11}}, "the_ion's_relaxation_from_the_neutral's_structure_in_ωB97M-V_eV": -0.23, "the_extra_electron's_orbital_in_the_relaxed_anion_in_ωB97M-V": {"percent_on": {"Ta 5d": 68, "Br 4p": 26, "beyond the free atoms' filled and partly filled shells": 6}, "rms_radius_Å": 1.8, "without_that_electron_it_is_a": "singlet"}}, "breaking": {"a_threshold_is": "The least energy that an electron has to bring, for two parts at rest in their lowest forms. An ion can appear later than that, since no barrier or rate of breaking is calculated, and attachment happens only at the molecule's resonances, which aren't calculated either. A negative threshold means that the step gives out energy. To break a bond into neutrals or an ion pair, an electron usually has to excite the molecule first, which can take several eV more than the energy given. Only the breaks that are listed were calculated, and another, such as one within a ligand or the loss of H2 or HX, may need less.", "breaks": [{"parts": [{"species": "TaBr4", "name": "tantalum tetrabromide", "spins": {"TaBr4": "doublet", "TaBr4⁺": "singlet", "TaBr4⁻": "triplet"}, "in_ωB97M-V_eV": {"adiabatic ionisation energy": 7.06, "adiabatic electron affinity": 2.22}}, {"species": "Br", "name": "bromine atom", "spins": {"Br": "doublet", "Br⁺": "triplet", "Br⁻": "singlet"}, "in_ωB97M-V_eV": {"adiabatic ionisation energy": 11.71, "adiabatic electron affinity": 3.23}}], "thresholds": [{"bond dissociation energy at 0 K": "TaBr5 → TaBr4 + Br", "eV": {"ωB97M-V": 2.61, "PBE0-D3(BJ)": 2.88, "r²SCAN-D4": 3.0, "B2GP-PLYP-D3(BJ)": 3.03, "CCSD(T)": 2.78}, "agreement": "They agree on its sign, and span 0.42 eV (16% of ωB97M-V's).", "of_which_eV": {"zero-point": -0.03, "spin–orbit": -0.18}}, {"dissociative ionisation": "e⁻ + TaBr5 → TaBr4⁺ + Br + 2 e⁻", "eV": {"ωB97M-V": 9.68, "PBE0-D3(BJ)": 9.76, "r²SCAN-D4": 9.76, "B2GP-PLYP-D3(BJ)": 9.74, "CCSD(T)": 9.66}, "agreement": "They agree on its sign, and span 0.10 eV (1% of ωB97M-V's).", "of_which_eV": {"zero-point": -0.01, "spin–orbit": -0.17}, "dissociation_energy_of_TaBr5⁺_into_these_in_ωB97M-V_eV": 0.38}, {"dissociative ionisation": "e⁻ + TaBr5 → TaBr4 + Br⁺ + 2 e⁻", "eV": {"ωB97M-V": 14.32, "PBE0-D3(BJ)": 14.63, "r²SCAN-D4": 14.81, "B2GP-PLYP-D3(BJ)": 14.71, "CCSD(T)": 14.46}, "agreement": "They agree on its sign, and span 0.49 eV (3% of ωB97M-V's).", "of_which_eV": {"zero-point": -0.03, "spin–orbit": -0.23}, "dissociation_energy_of_TaBr5⁺_into_these_in_ωB97M-V_eV": 5.02}, {"dissociative attachment": "e⁻ + TaBr5 → TaBr4⁻ + Br", "eV": {"ωB97M-V": 0.39, "PBE0-D3(BJ)": 0.82, "r²SCAN-D4": 1.02, "B2GP-PLYP-D3(BJ)": 1.07, "CCSD(T)": 0.67}, "agreement": "They agree on its sign, and span 0.68 eV (174% of ωB97M-V's).", "of_which_eV": {"zero-point": -0.05, "spin–orbit": -0.18}, "dissociation_energy_of_TaBr5⁻_into_these_in_ωB97M-V_eV": 3.39}, {"dissociative attachment": "e⁻ + TaBr5 → TaBr4 + Br⁻", "eV": {"ωB97M-V": -0.62, "PBE0-D3(BJ)": -0.38, "r²SCAN-D4": -0.33, "B2GP-PLYP-D3(BJ)": -0.2, "CCSD(T)": -0.48}, "agreement": "They agree on its sign, and span 0.42 eV (68% of ωB97M-V's).", "of_which_eV": {"zero-point": -0.03, "spin–orbit": -0.02}, "dissociation_energy_of_TaBr5⁻_into_these_in_ωB97M-V_eV": 2.38}, {"ion pair": "e⁻ + TaBr5 → TaBr4⁺ + Br⁻ + e⁻", "eV": {"ωB97M-V": 6.45, "PBE0-D3(BJ)": 6.5, "r²SCAN-D4": 6.43, "B2GP-PLYP-D3(BJ)": 6.51, "CCSD(T)": 6.4}, "agreement": "They agree on its sign, and span 0.11 eV (2% of ωB97M-V's).", "of_which_eV": {"zero-point": -0.01, "spin–orbit": -0.02}}]}], "notes": ["In ωB97M-V the lowest dissociative ionisation here is e⁻ + TaBr5 → TaBr4⁺ + Br + 2 e⁻, at 9.68 eV. It's the lowest in the other methods too.", "In ωB97M-V the lowest dissociative attachment here is e⁻ + TaBr5 → TaBr4 + Br⁻, at -0.62 eV. It's the lowest in the other methods too."]}, "structures": [{"species": "TaBr5", "spin": "singlet", "in_ωB97X-D3(BJ)": {"parts": [{"part": "Ta", "count": 1, "Hirshfeld_charge_e": 0.48}, {"part": "Br", "count": 3, "distances_Å": {"Ta–Br": 2.414}, "Hirshfeld_charge_e": -0.07}, {"part": "Br", "count": 2, "distances_Å": {"Ta–Br": 2.459}, "Hirshfeld_charge_e": -0.14}], "angles_degrees": {"Br–Ta–Br": [90, 120, 180]}, "zero_point_energy_eV": 0.121, "harmonic_wavenumbers_cm⁻¹": "36 36 97 98 115 118 118 210 263 272 295 295", "atoms_Å": "Ta 0.000 0.000 0.000; Br -1.627 -1.267 -1.255; Br 1.803 -1.386 -0.935; Br 1.006 1.966 -0.976; Br -1.800 1.387 0.939; Br 0.619 -0.700 2.226"}}, {"species": "TaBr5⁺", "spin": "doublet", "⟨S²⟩_in_ωB97M-V": 0.76, "starts_relaxed": {"by the learned potential": 18, "by DFT": 8}, "in_ωB97X-D3(BJ)": {"parts": [{"part": "Ta", "count": 1, "Hirshfeld_charge_e": 0.51, "Hirshfeld_spin": 0.01}, {"part": "Br", "count": 2, "distances_Å": {"Ta–Br": 2.541}, "Hirshfeld_charge_e": 0.14, "Hirshfeld_spin": 0.49}, {"part": "Br", "count": 1, "distances_Å": {"Ta–Br": 2.336}, "Hirshfeld_charge_e": 0.11, "Hirshfeld_spin": 0.0}, {"part": "Br", "count": 2, "distances_Å": {"Ta–Br": 2.37}, "Hirshfeld_charge_e": 0.05, "Hirshfeld_spin": 0.0}], "angles_degrees": {"Br–Ta–Br": [65, 88, 89, 100, 104, 106, 107, 142, 145]}, "zero_point_energy_eV": 0.124, "harmonic_wavenumbers_cm⁻¹": "7i 76 79 90 92 103 174 176 257 306 308 333", "atoms_Å": "Ta 0.000 0.000 0.000; Br -1.405 -1.093 -1.813; Br 1.044 -2.078 -1.040; Br 1.133 1.780 -1.001; Br -1.988 0.934 0.889; Br 1.149 -0.476 2.014"}}, {"species": "TaBr5⁻", "spin": "doublet", "⟨S²⟩_in_ωB97M-V": 0.75, "starts_relaxed": {"by the learned potential": 18, "by DFT": 7}, "in_ωB97X-D3(BJ)": {"parts": [{"part": "Ta", "count": 1, "Hirshfeld_charge_e": 0.33, "Hirshfeld_spin": 0.78}, {"part": "Br", "count": 1, "distances_Å": {"Ta–Br": 2.464}, "Hirshfeld_charge_e": -0.2, "Hirshfeld_spin": 0.0}, {"part": "Br", "count": 2, "distances_Å": {"Ta–Br": 2.543}, "Hirshfeld_charge_e": -0.33, "Hirshfeld_spin": 0.06}, {"part": "Br", "count": 2, "distances_Å": {"Ta–Br": 2.473}, "Hirshfeld_charge_e": -0.24, "Hirshfeld_spin": 0.05}], "angles_degrees": {"Br–Ta–Br": [90, 115, 122, 123, 179]}, "zero_point_energy_eV": 0.103, "harmonic_wavenumbers_cm⁻¹": "14 36 73 88 89 96 103 188 232 232 242 269", "atoms_Å": "Ta 0.000 0.000 0.000; Br -1.696 -1.256 -1.273; Br 1.834 -1.465 -0.978; Br 1.116 1.999 -0.934; Br -1.817 1.482 0.985; Br 0.725 -0.629 2.277"}}], "notes_on_the_results": {"doubts": ["CCSD(T) is unsure, since its triples move it by 0.61 eV for e⁻ + TaBr5 → TaBr4⁻ + Br."]}, "run_times": ["ωB97X-D3(BJ) relaxations of a neutral species, with its vibrations, and its single points in four functionals and with spin–orbit coupling, and its ions at that structure, its Hartree–Fock orbitals and its dipole in small fields, in PySCF, 2 runs (5 to 6 atoms): 1,719 to 1,832 s each on 8 vCPUs (AMD EPYC).", "CCSD(T) in a quadruple-zeta basis, in PySCF, 6 runs (6 atoms): 746 to 4,229 s each on 32 vCPUs (AMD EPYC, Intel Xeon).", "search over the ions' shapes, conformers and spins, with the learned potential OrbMol-v2, 2 runs (5 to 6 atoms): 24 to 30 s each on 4 vCPUs (AMD EPYC).", "ωB97X-D3(BJ) relaxations of a cation, with its vibrations, and its single points in four functionals and with spin–orbit coupling, in PySCF, 2 runs (5 to 6 atoms): 1,227 to 5,036 s each on 8 vCPUs (AMD EPYC).", "ωB97X-D3(BJ) relaxations of an anion, with its vibrations, and its single points in four functionals and with spin–orbit coupling, in PySCF, 2 runs (5 to 6 atoms): 3,595 to 5,503 s each on 8 vCPUs (AMD EPYC).", "CCSD(T) in a quadruple-zeta basis, in PySCF, 6 runs (5 atoms): 322 to 2,790 s each on 16 vCPUs (AMD EPYC).", "ωB97X-D3(BJ) relaxations of a neutral species, with its vibrations, and its single points in four functionals and with spin–orbit coupling, and its ions at that structure, its Hartree–Fock orbitals and its dipole in small fields, in PySCF (1 atoms): 18 s on 4 vCPUs (AMD EPYC).", "CCSD(T) in a quadruple-zeta basis, in PySCF, 3 runs (1 atoms): 13 to 16 s each on 4 vCPUs (AMD EPYC).", "ωB97X-D3(BJ) relaxations of a cation, with its vibrations, and its single points in four functionals and with spin–orbit coupling, in PySCF (1 atoms): 17 s on 4 vCPUs (AMD EPYC).", "ωB97X-D3(BJ) relaxations of an anion, with its vibrations, and its single points in four functionals and with spin–orbit coupling, in PySCF (1 atoms): 22 s on 4 vCPUs (AMD EPYC)."]}